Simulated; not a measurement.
{"formula": "NaBe2InF8", "space_group": "C2/m", "property": "effective masses", "method": {"name": "r²SCAN without spin–orbit coupling or phonons, as the bare bands' conductivity masses, averaged over each edge's carriers at 300 K", "program": "The DFT code and BoltzTraP2 26.3.1", "known_error": "We have no test on bands as narrow as its holes', whose masses depend strongly on the functional, and whose real carriers often hop as small polarons, while in our tests the electrons' masses of 12 semiconductors were 8% off HSE06's."}, "notes": ["A carrier's mass is the harmonic mean over directions.", "The distance to the next band is the least at one k-point, among the states within 0.1 eV of the edge.", "Values are capped at 50 mₑ. A heavier mass is only rough, and the interpolation's noise can make it far too light.", "Coordinates of k are in the reciprocal axes of the conventional cell.", "The remaining notes are on the crystal's structure and ground state.", "The gap of a halide in r²SCAN is typically 25 to 35% too narrow, by our tests."], "structure": {"cell": {"a": 8.006, "b": 5.399, "c": 7.144, "beta": 90.18}, "sites": [["Na", "2a", 0, 0, 0], ["Be", "4i", 0.3604, 0, 0.2667], ["In", "2c", 0, 0, 0.5], ["F", "4i", 0.2545, 0, 0.4533], ["F", "4i", 0.2622, 0, 0.0932], ["F", "8j", 0.0258, 0.2602, 0.715]], "relaxed_in": "r²SCAN", "starting_structure": "a calculated one from the Alexandria database"}, "values": {"electron_mass_mₑ": 0.89, "electron_masses_by_direction_mₑ": {"along b": 0.75, "at 3° from a": 0.81, "at 3° from the normal to the ab plane": 1.2}, "electron_density_of_states_mass_mₑ": 0.89, "effective_density_of_conduction_states_at_300_K_per_cm3": 2.1e+19, "conduction_bottom_at": "Γ", "distance_to_the_next_conduction_band_eV": 3.54, "hole_mass_mₑ": 8.2, "hole_masses_by_direction_mₑ": {"along b": 3.4, "at 6° from [101]": 19, "at 13° from [10−1]": "over 50"}, "hole_density_of_states_mass_mₑ": 9.6, "effective_density_of_valence_states_at_300_K_per_cm3": 7.5e+20, "valence_top_at": "zone-boundary point k = (0, 0, 0.5)", "distance_to_the_next_valence_band_eV": 0.33}, "ground_state": {"method": "r²SCAN", "program": "dft", "energy_above_hull_meV_per_atom": 36, "magnetic_order": "none"}, "notes_on_the_results": {"notes": ["Holes, whose edge lies at the zone-boundary point k = (0, 0, 0.5): 3.36 mₑ along b, 19.2 at 6° from [101] and 64 at 13° from [10−1], with a harmonic mean of 8.21. Their density-of-states mass, with all bands and valleys, is 9.65 mₑ. At the edge's own wavevector, the next band lies 0.53 eV lower. Among the states within 0.1 eV of the edge, that vertical distance falls to about 0.33 eV."]}, "run_times": {"this_property": ["r²SCAN single point with band energies (12 atoms, 60 k-points, bands at 101 k-points): 17 s on 4 vCPUs (Intel Xeon).", "r²SCAN single point with band energies, 4 runs (12 atoms, 60 k-points): from 8 s (bands at 162 k-points) to 13 s (bands at 298 k-points) on 16 vCPUs (Intel Xeon), summing to 43 s.", "BoltzTraP2, band interpolation and Boltzmann transport (12 atoms, 4 bands, 525 irreducible k-points): 8 s on 4 vCPUs (AMD EPYC).", "Together these used 13 vCPU-minutes."]}}